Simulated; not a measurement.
{"formula": "V12O29", "space_group": "C2/m", "property": "surface energy and work function", "of": {"face": "(1 0 0)", "termination": "half a plane of O, with O at 0.86 Å and O at 1.40 Å beneath it as cut"}, "method": {"name": "r²SCAN on a slab", "program": "dft", "known_error": "In our r²SCAN tests on four faces of Fe and Ni, work functions were 0.25 to 1.0 eV too low, and Fe's mean surface energy matched measurement; other magnets' are untested."}, "notes": ["The slab was started in the crystal's magnetic order, and no other was tried at the face.", "The surface stress is rough: in our test on one face of a metal, it went from 0.8 to 1.9 N/m with the mesh and the thickness.", "The moments are sizes, for each element's outermost atoms, however deep those lie. Each is within a sphere whose radius is about 0.4 of its atom's shortest bond, so a change in that bond at the face changes the value by that alone.", "The cut leaves half of one plane on each side, and a face that ends in a whole plane can have very different values.", "The cut breaks 2.8 V–O (1.78 Å) bonds per nm², for the two new faces together.", "The slab's atoms weren't shaken in DFT, so any distortion that orders the orbitals at the face may have been missed. In our tests with a U on six faces whose ions have a choice of orbitals, shaking lowered two surface energies, by 12 and 23%.", "The slab is bare and stoichiometric. A learned potential (PET-OMat) chose its cut and starting positions, from which r²SCAN relaxed it. A reconstruction may have been missed, and no other thickness was tried.", "The remaining notes are on the crystal's structure and ground state.", "Without a U, r²SCAN can turn an insulating oxide or halide with moments into a metal.", "r²SCAN can give a metal moments that are too large, or that the real one lacks, and can choose the wrong order."], "caution": "Some of these results are doubtful; see the notes after them.", "structure": {"cell": {"a": 28.032, "b": 3.585, "c": 10.127, "beta": 102}, "sites": [["V", "4i", 0.0616, 0, 0.0893], ["V", "4i", 0.15, 0, 0.3463], ["V", "4i", 0.1787, 0, 0.0305], ["V", "4i", 0.3047, 0, 0.2117], ["V", "4i", 0.3923, 0, 0.4646], ["V", "4i", 0.4159, 0, 0.1425], ["O", "2a", 0, 0, 0], ["O", "4i", 0.0583, 0, 0.2431], ["O", "4i", 0.0986, 0, 0.9033], ["O", "4i", 0.1252, 0, 0.519], ["O", "4i", 0.1403, 0, 0.1621], ["O", "4i", 0.1928, 0, 0.8441], ["O", "4i", 0.2065, 0, 0.391], ["O", "4i", 0.2345, 0, 0.1209], ["O", "4i", 0.2987, 0, 0.3625], ["O", "4i", 0.3324, 0, 0.01], ["O", "4i", 0.3686, 0, 0.6346], ["O", "4i", 0.3775, 0, 0.2751], ["O", "4i", 0.4286, 0, 0.9566], ["O", "4i", 0.4488, 0, 0.5004], ["O", "4i", 0.4687, 0, 0.2295]], "relaxed_in": "r²SCAN", "starting_structure": "a calculated one from the Materials Project", "slab": {"atoms": 82, "thickness_A": 13.7, "surface_cell": {"a": 7.17, "b": 10.13, "gamma": 90.0}}}, "values": {"surface_energy_J_per_m2": 0.27, "work_function_eV": 7.38, "tensile_surface_stress_averaged_over_directions_N_per_m": 0.0, "outer_atoms_move_out_from_slab_middle_A": {"O": 0.13}, "moment_within_spheres_of_topmost_atoms_μB": {"V": 0.01}, "their_moment_within_spheres_in_the_crystal_μB": {"V": 0.09}}, "ground_state": {"method": "r²SCAN", "program": "dft", "energy_above_hull_meV_per_atom": 28, "magnetic_order": "ferromagnetic", "kind_of_order_is_decided_in_this_method": false}, "notes_on_the_results": {"notes": ["The atoms of so soft a crystal can stay where the learned potential left them, with forces under the limit, so the outer atoms' moves are unsure.", "In r²SCAN+U (U = 1 eV on V) the crystal has a gap of 0.14 eV. Here it's relaxed and cut without the U, which our slabs keep only for closed shells, or for magnets with a clear gap. The slab's d or f electrons may still have settled in other orbitals than the crystal's, which isn't checked directly.", "The remaining notes are on the crystal's structure and ground state.", "The magnetic order is undecided, since the lowest states are too close to rank with confidence.", "The ground state's Fermi level lies about 0.6 eV above a gap of about 1.2 eV, with 2 electrons between them for every 41 atoms."]}, "run_times": {"this_property": ["The learned potential PET-OMat, first guess at the structure, which DFT may not use (41 atoms): 11 s on 4 vCPUs (AMD EPYC).", "The learned potential PET-OMat, screening and relaxations of candidate slabs, 5 runs: from 9 s (at most 96 atoms) to 14 min (at most 173 atoms, 8 faces) on 16 vCPUs (AMD EPYC), summing to 31 min.", "r²SCAN relaxation in a fixed cell, 3 runs (spin-polarised, cell with vacuum): from 6.3 min (82 atoms, 24 k-points, 9 steps) to 17 min (123 atoms, 11 k-points, 9 steps) on 16 vCPUs (AMD EPYC), summing to 33 min.", "r²SCAN single point, 5 runs (spin-polarised): from 4.2 min (82 atoms, 48 k-points, cell with vacuum) to 13 min (123 atoms, 48 k-points, cell with vacuum) on 16 vCPUs (AMD EPYC), summing to 42 min.", "r²SCAN single point (123 atoms, 32 k-points, spin-polarised, cell with vacuum): 9.2 min on 32 vCPUs (AMD EPYC).", "Together these used 33 vCPU-hours.", "These runs were for 3 cuts of its faces together."]}}